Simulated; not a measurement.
{"material": "amorphous Fe₇₂Nb₁₁Si₉B₈", "nominal_atomic_percent": {"B": 8.0, "Fe": 72.0, "Nb": 11.0, "Si": 9.0}, "how_its_cells_were_made": "The learned potential PET-OMat-S 1.0 cooled 4 melts of about 100 atoms (starting temperature 2800 to 3100 K) at 78 to 85 K/ps, with its pressure corrected to DFT's, to 45% of their starting temperature, and then to 300 K in a few ps. VASP, in r²SCAN at one k-point, with collinear spin from a ferromagnetic start, then relaxed each glass's atoms and volume at 0 K. So fast a quench leaves more disorder than a real glass has, and the composition may really crystallise or unmix.", "cell": "Number 2 of 4. One cell's values scatter about the glass's.", "atoms_in_the_cell": {"B": 8, "Fe": 73, "Nb": 12, "Si": 9}, "structure": {"method": "A learned potential's quench, relaxed in r²SCAN by VASP.", "cubic_cell_side_angstrom": 10.728, "positions_angstrom": {"B": [[5.29, 3.93, 6.13], [5.23, 2.95, 3.0], [3.53, 10.41, 7.13], [3.46, 5.96, 0.63], [10.59, 2.56, 2.91], [0.64, 0.02, 4.33], [7.98, 4.94, 7.79], [4.74, 0.48, 0.93]], "Fe": [[8.86, 5.94, 2.35], [5.13, 0.09, 5.57], [5.95, 4.18, 8.04], [2.38, 9.76, 9.1], [1.46, 4.88, 5.36], [2.87, 6.58, 6.69], [6.7, 10.42, 3.7], [5.41, 6.17, 6.28], [7.64, 10.56, 5.78], [1.74, 9.13, 6.66], [10.51, 3.8, 9.68], [7.87, 5.8, 4.43], [3.54, 4.31, 7.17], [4.48, 9.51, 10.32], [2.68, 7.74, 10.56], [0.83, 3.12, 1.07], [10.72, 9.83, 2.21], [0.11, 4.51, 3.34], [6.91, 8.65, 7.17], [7.35, 4.05, 6.03], [6.24, 6.76, 2.67], [10.5, 0.17, 6.22], [1.82, 0.89, 7.58], [5.05, 7.22, 0.03], [1.93, 3.0, 8.95], [6.47, 0.31, 10.43], [5.44, 4.86, 10.68], [2.63, 0.53, 5.18], [9.74, 1.35, 1.55], [9.69, 5.69, 8.56], [7.36, 6.62, 0.41], [1.29, 0.99, 2.72], [1.35, 5.66, 10.44], [3.57, 5.72, 9.14], [8.36, 3.0, 8.16], [0.47, 8.81, 10.66], [6.33, 2.29, 9.39], [0.03, 9.9, 8.44], [7.9, 4.45, 10.06], [0.36, 2.21, 4.91], [8.82, 1.97, 6.01], [3.64, 7.55, 2.04], [2.95, 4.03, 0.48], [6.23, 8.22, 4.99], [4.56, 4.98, 2.25], [10.21, 6.46, 4.44], [4.47, 2.4, 5.0], [3.92, 8.72, 5.75], [5.96, 4.49, 4.19], [6.9, 4.29, 1.92], [6.74, 2.01, 4.36], [3.86, 0.96, 9.65], [1.37, 7.49, 8.65], [2.29, 5.55, 2.54], [2.19, 9.34, 3.78], [6.45, 1.92, 6.82], [4.26, 6.88, 4.15], [8.36, 6.68, 6.6], [5.6, 10.63, 8.03], [4.09, 1.85, 7.37], [0.06, 8.84, 4.71], [9.34, 0.79, 3.9], [3.74, 4.71, 4.79], [4.44, 0.95, 2.99], [4.55, 9.33, 3.5], [8.97, 8.15, 1.17], [2.8, 1.65, 0.87], [8.72, 3.39, 3.8], [8.95, 10.22, 10.63], [4.94, 2.65, 0.96], [0.23, 7.0, 6.61], [9.29, 3.76, 1.4], [8.8, 1.99, 10.24]], "Nb": [[0.6, 7.38, 2.17], [2.7, 9.93, 1.31], [4.25, 8.19, 8.21], [2.56, 3.03, 3.22], [0.71, 0.88, 10.31], [6.55, 6.47, 8.68], [8.27, 0.2, 8.22], [7.09, 1.61, 1.79], [9.86, 4.41, 6.27], [9.17, 7.99, 9.08], [6.17, 9.13, 1.51], [8.49, 8.33, 3.84]], "Si": [[4.2, 3.32, 9.35], [8.44, 10.22, 2.14], [1.85, 7.15, 4.63], [9.31, 8.9, 6.59], [2.28, 2.78, 6.04], [10.44, 1.91, 7.98], [6.74, 8.9, 9.55], [1.3, 5.17, 7.94], [9.79, 6.01, 0.21]]}}, "density": {"method": "The volume that VASP's r²SCAN gave after the learned potential's quench.", "known_error": "Against 31 measured amorphous metals it was 3% high on average, and its root-mean-square error in a change was 9%.", "g_per_cm3": 7.44}}